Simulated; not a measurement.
{"formula": "NbMnRhGa", "space_group": "F-43m", "property": "band gap", "method": {"name": "HSE06, without phonons or spin–orbit coupling", "program": "dft", "known_error": "In our tests HSE06 closed several narrow gaps, of up to 0.3 eV, and an optical one of 0.75 eV. A zero can also be false where the real crystal has a lower symmetry."}, "notes": ["The remaining notes are on the crystal's structure and ground state.", "r²SCAN can give a metal moments that are too large, or that the real one lacks, and can choose the wrong order."], "caution": "The crystal's structure or ground state is in some doubt; see the notes after the results.", "values": {"band_gap_eV": 0.0}, "structure": {"cell": {"a": 6.185}, "sites": [["Nb", "4a", 0, 0, 0], ["Mn", "4c", 0.25, 0.25, 0.25], ["Rh", "4d", 0.75, 0.75, 0.75], ["Ga", "4b", 0.5, 0.5, 0.5]], "relaxed_in": "r²SCAN", "starting_structure": "a calculated one from the Open Quantum Materials Database"}, "ground_state": {"method": "r²SCAN", "program": "dft", "energy_above_hull_meV_per_atom": 149, "band_gap_eV": 0.0, "magnetic_order": "antiferromagnetic"}, "notes_on_the_results": {"notes": ["The remaining notes are on the crystal's structure and ground state.", "In its magnetic order, a distortion strains the crystal by up to 0.4%, which is averaged out in the structure that is given."]}, "run_times": {"this_property": ["HSE06 single point with band energies (8 atoms, 108 k-points, bands at 7 k-points, spin-polarised): 73 s on 16 vCPUs (Intel Xeon).", "HSE06 single point (8 atoms, 108 k-points, spin-polarised): 37 s on 16 vCPUs (Intel Xeon).", "Together these used 29 vCPU-minutes."]}}